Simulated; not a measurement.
{"property": "capture of carriers at a defect's level", "host": "monoclinic HfO₂", "formula": "HfO2", "space_group": "P2_1/c", "defect": "Zr on a site of Hf next to a vacancy of Hf", "symbol": "Zr_Hf–v_Hf", "level": "(-1/-2)", "method": "Every value is calculated by DFT, and not measured, in our plane-wave PAW DFT code. Each is under its method's name: the screened hybrid HSE06; DD-r²SCAN, which is r²SCAN with a share of 1/ε∞ = 0.22 of unscreened exact exchange; the middle-range hybrid HISS; or plain r²SCAN, whose gap is too narrow. The cell has 144 sites, on r²SCAN's lattice, with one mean-value k-point and smooth cutoffs centred on 510 eV (HSE06 and HISS) and 540 eV (DD-r²SCAN and r²SCAN). Each charge's start came from a search of many sites, shapes and spins in r²SCAN and HSE06, on an earlier build. HSE06 relaxed those starts. To find two states that a downhill path joins, one charge's structure is then given the other charge and relaxed. Each method relaxed both states at those spins, and followed each along the line through the minima, with closed shells kept unpolarised. Lower electronic states were searched for at both minima's structures, and not at the other points. The points take a looser SCF tolerance than the default, which moved a test's energy by under 0.2 meV. Where the carrier leaves its orbital on the defect, the difference of the two curves is extended as a straight line. Levels have Kumagai and Oba's correction (Phys. Rev. B 89, 195205), and count from that method's own band edges. The ions beyond the cell are added, as a second vibration that a point charge displaces, to the relaxation energies, Huang–Rhys factors, light, barriers and cross-sections. Cross-sections follow Alkauskas, Yan and Van de Walle (Phys. Rev. B 90, 075202), on each method's anharmonic curves. All take HSE06's electron–phonon coupling with the bands within 26 meV of the edge, uncorrected for the cell's charge, and a point charge's Sommerfeld factor at HSE06's harmonic mean mass. That analysis is by our own code. There is no spin–orbit coupling, dispersion term, vibrational entropy or narrowing of the gap by vibrations.", "lab_check": {"result": "This kind missed most of the marks that were set before it was compared with measurements. Only its levels passed. The figures are HSE06's, mostly for Si, Ge and GaN, and no gate oxide or silicon nitride was checked.", "levels": "Passed in HSE06 and DD-r²SCAN, and missed in the other two. 55 of 57 were found, and missed by 0.13 eV on average (10% of the gap), and by up to 0.67. DD-r²SCAN's missed by 0.13, HISS's by 0.18 and r²SCAN's by 0.28. Differences within a host missed by 0.14 eV, which is 90% of their mean size, though those over 0.2 eV had the right sign in 93% of pairs. The only three in oxides (Ga₂O₃ and ZnO) were all about 0.4 eV too shallow (34 to 71% of their depth). HSE06's gaps of GaN and AlN are 8% too narrow, and the other hybrids' 5 to 16% too wide. Oxides' gaps may be further off.", "relaxation_energies": "Missed. 20 were too large by 0.17 eV on average (53% of the measured mean), as an offset and not a factor, and the other hybrids' were larger still. In GaN about 0.07 eV of that comes from how the measured ones are defined. Changes within a host were good to 28%, and those over 0.1 eV had the right sign in 96% of pairs. Ten phonon energies were 37% too low, largely as they leave out the ions beyond the cell.", "light": "Missed. All 16 energies were too low, by 0.45 eV on average (17%; DD-r²SCAN's missed by 12% and HISS's by 11%) and by up to 1.3 in ZnO, though changes over 0.2 eV within a host all had the right sign. Ten widths in GaN were within 11% on average, but their order was unreliable.", "cross_sections": "Missed badly. 30 of 44 got a value. The 16 that release under three times their relaxation energy were off by a median factor of 10, and by up to 10⁵. The other 14 were off by a median factor of about 6,000, and by up to 10¹⁰ or more, nearly all too low, as were all 7 at attractive centres.", "barriers": "Missed. The cross-sections' own had a value for only 11, which missed by 0.02 eV on average, or as much as their size. Of the 16 classical barriers on the curves, 8 were under 0.1 eV, and the rest were 0.12 to 2.3 eV. So a high barrier or a small cross-section here doesn't show that the real capture is slow."}, "known_error": "A random sample, of 69 levels of 25 defects, was repeated in HSE06 in a cell about twice as large, at one k-point. In gaps over 2 eV the levels moved by 0.3% of the gap on average, the relaxation energies by 1.5% of their mean and the barriers by 5% of theirs. In narrower gaps those were 1.3%, 7% and 27%, the last mostly in a few cases. Cross-sections typically moved under twofold, but at worst by over 10⁵ (in Ge). By the later, fuller set of those repeats, about one in nine distances between the minima, and one in seven Huang–Rhys factors, moved by 10% or more. Searching 26 crossings in all coordinates changed their barriers by about 20% of their mean, and lowered 5 by over 0.1 eV. In a small cell, VASP's HSE06 repeated 172 sums of the two relaxation energies to 0.3% of their mean in the wider gaps, and to 0.5% in the narrower. In one more it ended in another electronic state, and was 55% higher. A barrier that rests on an extended curve is rough. Searching 61 defects again, with three times the random moves, found a lower state at 7 of their 183 stable charges (4%).", "definitions": "Q is the mass-weighted distance along the straight line from the higher charge's minimum (x = 0) to the lower's (x = 1). A charge's relaxation energy is its energy at the other's structure above its own minimum. Its phonon energy is from the cell's curvature along Q about that minimum, and its Huang–Rhys factor counts the phonons in its relaxation. A barrier on the curves is the least classical energy at which the two states meet, with the carrier at its band's edge. Tunnelling or a crossing off the line can make a real activation energy far lower, and a repulsive centre's field adds to it. Marcus's is (released − λ)²/4λ, for the mean relaxation energy λ, where the two are within twofold. A capture is inverted if it releases more than the final charge's relaxation energy. Light's energies are vertical ones, between the level and that band's edge. They're given where they lie in the gap and both charges keep the carrier on the defect, and don't show that it glows. A width is at half height, for a Gaussian. It takes one vibration along the line for all those in the cell, and so is narrower than they would give wherever soft and stiff ones both take part. A cross-section is for direct capture by many phonons alone, into one final structure, and is the coefficient over √(3kT/m), with the density-of-states mass. It leaves out capture through excited or hydrogen-like states, other vibrations, Auger capture and light, so a real one can be far larger. The carrier is taken to be in its band, though many oxides trap holes by themselves. A host's atom between the sites, with an empty site beside it, has sometimes just swung aside by about 1 Å, with its bonds whole. A small v is a vacancy.", "notes_with_values_in_HSE06_unless_they_name_another_method": ["In this host HSE06 traps a hole with no defect, about 0.11 eV from its band's edge. So a defect binds one only by as much as its level is deeper than that.", "Some of these results are doubtful; see the notes after them."], "band_gap_eV": {"HSE06": 5.72, "DD-r²SCAN": 6.58, "HISS": 6.58, "r²SCAN": 4.59}, "level_above_valence_band_eV": {"HSE06": 2.44, "DD-r²SCAN": 2.88, "HISS": 3.0, "r²SCAN": 1.58}, "distance_between_the_minima_u½Å": {"HSE06": 5.15, "DD-r²SCAN": 5.3, "HISS": 5.38, "r²SCAN": 4.83}, "longest_move_of_an_atom_Å": {"HSE06": 0.81, "DD-r²SCAN": 0.85, "HISS": 0.84, "r²SCAN": 0.77}, "part_of_each_relaxation_energy_from_ions_beyond_the_cell_eV": 0.28, "states": [{"charge": -1, "net_spin_μB": 1, "structure_in_HSE06": "One O lies between the sites, with 1 O at 1.30 Å and 1 Zr at 2.71 Å. One Zr lies on a 7-fold site of Hf, with 7 O at 1.90 to 2.71 Å. A 3-fold site of O is empty, 1.30 Å from the O and 2.21 Å from the Zr. A 7-fold site of Hf is empty, 1.38 Å from the O and 3.26 Å from the Zr. The two empty sites are 2.05 Å apart. Those two atoms are 2.71 Å apart.", "relaxation_is_a_rough_one_from_an_extended_curve_in": "r²SCAN", "relaxation_energy_eV": {"HSE06": 1.74, "DD-r²SCAN": 1.83, "HISS": 1.92, "r²SCAN": 1.39}, "phonon_energy_meV": {"HSE06": 20, "DD-r²SCAN": 20, "HISS": 21, "r²SCAN": 20}, "Huang_Rhys_factor": {"HSE06": 75.0, "DD-r²SCAN": 79.0, "HISS": 83.0, "r²SCAN": 58.0}}, {"charge": -2, "net_spin_μB": 0, "structure_in_HSE06": "One Zr lies on a 7-fold site of Hf, with 7 O at 1.90 to 2.43 Å. A 7-fold site of Hf is empty, 3.17 Å from the Zr. Of the host's other atoms, these have drawn together: O–O from 2.83 to 1.45 Å.", "relaxation_energy_eV": {"HSE06": 1.87, "DD-r²SCAN": 1.95, "HISS": 2.02, "r²SCAN": 1.71}, "phonon_energy_meV": {"HSE06": 29, "DD-r²SCAN": 30, "HISS": 30, "r²SCAN": 28}, "Huang_Rhys_factor": {"HSE06": 58.0, "DD-r²SCAN": 59.0, "HISS": 61.0, "r²SCAN": 54.0}}], "electron_capture": {"reaction": "Zr_Hf–v_Hf(-1) + e⁻ → Zr_Hf–v_Hf(-2)", "centre": "repulsive", "energy_released_eV": {"HSE06": 3.28, "DD-r²SCAN": 3.7, "HISS": 3.58, "r²SCAN": 3.01}, "Marcus's_barrier_eV": {"HSE06": 0.3, "DD-r²SCAN": 0.43, "HISS": 0.33, "r²SCAN": 0.35}, "emitted_light_eV": {"HSE06": 1.41, "DD-r²SCAN": 1.75, "HISS": 1.56, "r²SCAN": 1.3}, "its_width_at_0_K_eV": {"HSE06": 0.5, "DD-r²SCAN": 0.49, "HISS": 0.5, "r²SCAN": 0.5}, "absorbed_light_that_frees_the_carrier_eV": {"HSE06": 5.02, "DD-r²SCAN": 5.53, "HISS": 5.5}, "doubts_on_the_cross_section": "With the coupling at Zr_Hf–v_Hf(-1) instead, HSE06 gives 1.2e-22 cm².", "direct_multiphonon_cross_section_at_300_K_cm²": {"HSE06": 6.6e-21, "DD-r²SCAN": 1.4e-23, "HISS": 7.1e-22, "r²SCAN": 4e-20}, "its_range_among_the_hybrids_in_decades": 2.7, "in_HSE06": {"coupling_eV_per_u½Å": 0.041, "coupling_taken_at": "Zr_Hf–v_Hf(-2)", "Sommerfeld_factor_at_300_K": 0.009, "coefficient_at_300_K_cm³_per_s": 6.2e-14, "cross_section_cm²": {"150 K": 1.5e-22, "450 K": 8.8e-20}, "its_activation_energy_near_300_K_eV": 0.16}}, "hole_capture": {"reaction": "Zr_Hf–v_Hf(-2) + h⁺ → Zr_Hf–v_Hf(-1)", "centre": "attractive", "energy_released_eV": {"HSE06": 2.44, "DD-r²SCAN": 2.88, "HISS": 3.0, "r²SCAN": 1.58}, "barrier_rests_on_an_extended_curve_in": "HSE06, DD-r²SCAN, HISS and r²SCAN", "barrier_on_the_curves_eV": {"r²SCAN": 0.01}, "Marcus's_barrier_eV": {"HSE06": 0.06, "DD-r²SCAN": 0.13, "HISS": 0.13, "r²SCAN": 0.0}, "emitted_light_eV": {"HSE06": 0.69, "DD-r²SCAN": 1.05, "HISS": 1.08}, "its_width_at_0_K_eV": {"HSE06": 0.52, "DD-r²SCAN": 0.53, "HISS": 0.55}, "absorbed_light_that_frees_the_carrier_eV": {"HSE06": 4.31, "DD-r²SCAN": 4.83, "HISS": 5.02, "r²SCAN": 3.28}, "doubts_on_the_cross_section": "A value over 1.4e-14 cm² passes what s-wave scattering allows at 300 K, so it only shows that the capture is very fast.", "direct_multiphonon_cross_section_at_300_K_cm²": {"HSE06": 1.1e-14, "DD-r²SCAN": 4.3e-16, "HISS": 4.6e-16, "r²SCAN": 1.6e-13}, "its_range_among_the_hybrids_in_decades": 1.4, "in_HSE06": {"coupling_eV_per_u½Å": 0.0086, "coupling_taken_at": "Zr_Hf–v_Hf(-1)", "Sommerfeld_factor_at_300_K": 30.0, "coefficient_at_300_K_cm³_per_s": 7.5e-08, "cross_section_cm²": {"150 K": 1.1e-14, "450 K": 1.3e-14}, "its_activation_energy_near_300_K_eV": 0.01}}, "agreement_between_methods": {"the_level_lies": {"in the gap's lower half": "HSE06, DD-r²SCAN, HISS and r²SCAN"}, "the_lower_barrier_on_the_curves_is": {"the hole's": "HSE06, DD-r²SCAN, HISS and r²SCAN"}, "the_electron's_capture_is": {"inverted": "HSE06, DD-r²SCAN, HISS and r²SCAN"}, "the_hole's_capture_is": {"inverted": "HSE06, DD-r²SCAN, HISS and r²SCAN"}, "range_of_λ_among_the_hybrids_as_percent_of_its_mean": 9}, "atoms_in_HSE06": {"orbital_that_takes_the_carrier": "By Löwdin's projections at x = 0.43 and one k-point, which can make like atoms differ, it has 53% on O1 (mostly p) and 31% on O2 (mostly p), and 1% on the half of the atoms that is furthest from the defect.", "bonds_and_near_distances_that_change_most_Å_from_-1_to_-2": ["Hf1–O1 3.247 → 2.473", "O1–O10 3.153 → 3.925", "O1–O12 3.615 → 4.287", "O1–Zr1 2.713 → 2.187", "O9–O1 2.961 → 3.394", "Hf2–O2 2.368 → 2.709", "Hf3–O6 2.347 → 2.178", "O2–O1 1.301 → 1.450", "O8–Zr1 2.317 → 2.426"], "shortest_distances_between_a_vacancy's_neighbours_Å": ["O–O 1.30 → 1.45 (2.83 in the perfect crystal)", "O–O 2.55 → 2.75 (2.57 in the perfect crystal)", "O–O 2.72 → 2.72 (2.53 in the perfect crystal)", "O–O 2.79 → 2.77 (2.57 in the perfect crystal)", "O–O 2.85 → 2.86 (2.65 in the perfect crystal)", "O–O 2.91 → 2.85 (2.79 in the perfect crystal)"], "columns": "atom | place at x = 0, in Å from the defect's middle | move to x = 1, in Å | moments at x = 0 and 1, in μB | Bader charges likewise", "nearest_atoms": ["O1 | 0.01 -0.38 0.82 | -0.68 0.39 -0.23 | 0.60 0.00 | -0.25 -0.74", "Zr1 | -1.00 -0.04 -1.67 | 0.03 0.00 0.10 | 0.00 0.00 | 2.69 2.69", "O2 | 0.02 -1.62 1.21 | -0.25 0.34 -0.11 | 0.31 0.00 | -0.56 -0.72", "O3 | 0.64 -0.99 -1.57 | 0.04 0.01 -0.03 | 0.02 0.00 | -1.26 -1.26", "O4 | 0.04 1.64 -2.24 | -0.02 0.02 0.02 | 0.00 0.00 | -1.37 -1.37", "O5 | -1.76 -1.38 -3.06 | 0.00 0.00 0.02 | 0.00 0.00 | -1.39 -1.41", "O6 | -2.36 1.20 -0.48 | -0.19 0.05 -0.08 | 0.00 0.00 | -1.44 -1.42", "Hf1 | -1.64 2.41 1.11 | 0.06 -0.15 -0.03 | 0.00 0.00 | 2.74 2.75", "O7 | -2.19 -1.51 -0.44 | -0.12 -0.03 -0.04 | 0.00 0.00 | -1.40 -1.39", "O8 | -2.25 1.14 -3.23 | -0.01 0.01 -0.02 | 0.00 0.00 | -1.41 -1.41", "O9 | 2.11 1.26 2.11 | -0.01 -0.01 0.01 | 0.00 0.00 | -1.33 -1.34", "O10 | 2.55 -1.49 2.32 | -0.02 0.01 -0.01 | 0.00 0.00 | -1.35 -1.35", "O11 | 2.57 1.35 -0.70 | 0.01 0.00 0.00 | 0.00 0.00 | -1.34 -1.34", "O12 | 3.11 -1.58 -0.59 | 0.02 -0.01 0.00 | 0.00 0.00 | -1.36 -1.36", "Hf2 | 0.99 -2.45 3.20 | 0.01 0.02 0.01 | 0.01 0.00 | 2.76 2.75", "Hf3 | -3.28 2.69 -2.04 | 0.00 -0.01 0.01 | 0.00 0.00 | 2.77 2.77"]}, "curves_in_HSE06": {"columns": "x | Q in u½Å | the cell's energy in eV above its own minimum, of Zr_Hf–v_Hf(-1) | of Zr_Hf–v_Hf(-2). Brackets mark a point that the curve leaves out, as one charge's electrons are changing their state there or before it, and a dash one that wasn't obtained.", "points": ["-1.29 | -6.65 | 2.666 | (5.320)", "-1.01 | -5.22 | 1.471 | 4.200", "-0.69 | -3.53 | 0.616 | 3.236", "-0.32 | -1.67 | 0.134 | 2.342", "0.00 | 0.00 | 0.000 | 1.583", "0.14 | 0.74 | 0.027 | 1.258", "0.29 | 1.47 | 0.109 | 0.946", "0.43 | 2.21 | 0.250 | 0.655", "0.57 | 2.94 | 0.452 | 0.398", "0.71 | 3.68 | 0.719 | 0.191", "0.86 | 4.41 | 1.056 | 0.051", "1.00 | 5.15 | 1.460 | 0.000", "1.24 | 6.39 | (2.154) | 0.173", "1.44 | 7.42 | – | 0.627", "1.64 | 8.45 | – | 1.421", "1.84 | 9.49 | – | 2.613"]}, "host_crystal": {"primitive_cell_Å": ["5.1136 0.0000 -0.0068", "0.0000 5.1816 0.0000", "-0.8647 0.0000 5.2237"], "supercell_matrix": [[-1, 2, -1], [1, 2, 1], [2, -1, -1]], "nearest_image_Å": 12.4, "means_over_directions_in_r²SCAN": {"optical_permittivity": 4.55, "static_permittivity": 17.6, "mean_longitudinal_optical_phonon_meV": 83}, "masses_of_one_band_and_valley_in_HSE06": {"electron": {"density_of_states": 1.6, "harmonic_mean": 1.3}, "hole": {"density_of_states": 3.1, "harmonic_mean": 2.7}}}, "notes_on_the_results": {"notes_with_values_in_HSE06_unless_they_name_another_method": ["This Zr_Hf–v_Hf(-2) lies 0.25 eV above the lowest that was found at that charge, and so is metastable. The level between the two charges' lowest states is at 2.18 eV from the valence band's edge.", "Zr_Hf–v_Hf(-2) is never the lowest charge (a negative U), by at least 0.11 eV: -1 and -4 are equal at 2.08 eV from the valence band's edge.", "In HSE06, DD-r²SCAN, HISS and r²SCAN an atom moves by over 0.6 Å, so one straight vibration describes the change only roughly."]}, "run_times": ["HSE06 relaxation and search for lower electronic states in our DFT code, 4 runs (143 atoms): 34 to 39 s each on one H100.", "HSE06 in our DFT code: both charges' relaxations, the points of both curves, and the searches for lower electronic states (143 atoms): 287 s on one H100.", "HSE06 relaxation of the perfect supercell, and band edges in the primitive cell, in our DFT code (144 atoms): 19 s on one H200.", "HSE06 electron–phonon couplings with the band edges in our DFT code (143 atoms): 182 s on one H100.", "DD-r²SCAN in our DFT code: both charges' relaxations, the points of both curves, and the searches for lower electronic states (143 atoms): 393 s on one H100.", "DD-r²SCAN relaxation of the perfect supercell, and band edges in the primitive cell, in our DFT code (144 atoms): 17 s on one H200.", "HISS in our DFT code: both charges' relaxations, the points of both curves, and the searches for lower electronic states (143 atoms): 431 s on one H100.", "HISS relaxation of the perfect supercell, and band edges in the primitive cell, in our DFT code (144 atoms): 49 s on one H200.", "r²SCAN in our DFT code: both charges' relaxations, the points of both curves, and the searches for lower electronic states (143 atoms): 1,559 s on 32 vCPUs (AMD EPYC 9755).", "r²SCAN relaxation of the perfect supercell, and band edges in the primitive cell, in our DFT code (144 atoms): 20 s on 32 vCPUs (AMD EPYC)."]}